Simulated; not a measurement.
{"series": "desorption of a group V dimer, as the crystal changes (reaction: 2 As (top layer) → As₂(g) + a dimer vacancy; face: (001)-2×1; cover of the other sites: none; at the two atoms of one dimer (bare As and bare As))", "what_changes": "the crystal", "about": "These values are gathered from the members' own records, and the series may have further members that aren't given here. A pair of members is compared in the methods that have both. The methods disagree on it if two put it in opposite orders, each by more than any stated margin, and it's otherwise too close to tell if one is within that margin. Signs are counted likewise. A percentage is null where the mean size is within the margin. Agreement between methods doesn't show that they're right.", "quantities": [{"quantity": "the largest rise on the whole way from the reactants to the products, any desorption included, in eV", "methods_and_checks": ["Plane-wave PAW DFT on slabs in the DFT code, with no zero-point terms. A learned potential proposed the structures, r²SCAN+rVV10 converged them, and any other method is a single point on those. This sort of step hasn't been checked against measurements. Where 17 of our saddles' energies from the gas were set against experiments, mostly for small molecules on silicon and metals, r²SCAN+rVV10 was off by 0.38 eV on average (70% of their mean size), and too low in 16. On the same structures the error was 0.30 eV (55%) in rev-vdW-DF2, 0.28 eV (51%) in RPBE. RPBE has no dispersion term, so can put a state that dispersion binds, as it does a large adsorbed molecule, far too high. The methods' agreement is therefore also counted without it."], "members": [{"member": "Ge", "note": "No saddle was found.", "r²SCAN+rVV10": 4.69, "HSE06-D3(BJ)": 5.03, "rev-vdW-DF2": 4.0, "RPBE": 3.31}, {"member": "Si", "note": "No saddle was found. Its own record lists a doubt. The program warned of one of its states in RPBE.", "r²SCAN+rVV10": 5.37, "HSE06-D3(BJ)": 5.95, "rev-vdW-DF2": 4.93, "RPBE": 4.25}], "agreement": {"margin": 0.03, "all methods but RPBE": {"on_each_member's_sign": {"agree": 2, "disagree": 0}, "on_each_pair's_order": {"agree": 1, "disagree": 0}}, "all methods": {"on_each_member's_sign": {"agree": 2, "disagree": 0}, "on_each_pair's_order": {"agree": 1, "disagree": 0}}, "HSE06-D3(BJ) against r²SCAN+rVV10": {"on_each_member's_sign": {"agree": 2, "disagree": 0}, "on_each_pair's_order": {"agree": 1, "disagree": 0}, "mean_difference": 0.46, "mean_absolute_difference_as_percent_of_the_mean_size": 9.1, "mean_absolute_difference_in_changes_between_members_as_percent_of_their_mean_size": 35.3}, "rev-vdW-DF2 against r²SCAN+rVV10": {"on_each_member's_sign": {"agree": 2, "disagree": 0}, "on_each_pair's_order": {"agree": 1, "disagree": 0}, "mean_difference": -0.565, "mean_absolute_difference_as_percent_of_the_mean_size": 11.2, "mean_absolute_difference_in_changes_between_members_as_percent_of_their_mean_size": 36.8}, "RPBE against r²SCAN+rVV10": {"on_each_member's_sign": {"agree": 2, "disagree": 0}, "on_each_pair's_order": {"agree": 1, "disagree": 0}, "mean_difference": -1.25, "mean_absolute_difference_as_percent_of_the_mean_size": 24.9, "mean_absolute_difference_in_changes_between_members_as_percent_of_their_mean_size": 38.2}}}, {"quantity": "the reaction energy, in eV", "methods_and_checks": ["Plane-wave PAW DFT on slabs in the DFT code, with no zero-point terms. A learned potential proposed the structures, r²SCAN+rVV10 converged them, and any other method is a single point on those. This sort of step hasn't been checked against measurements. Where 17 of our saddles' energies from the gas were set against experiments, mostly for small molecules on silicon and metals, r²SCAN+rVV10 was off by 0.38 eV on average (70% of their mean size), and too low in 16. On the same structures the error was 0.30 eV (55%) in rev-vdW-DF2, 0.28 eV (51%) in RPBE. RPBE has no dispersion term, so can put a state that dispersion binds, as it does a large adsorbed molecule, far too high. The methods' agreement is therefore also counted without it."], "members": [{"member": "Ge", "r²SCAN+rVV10": 4.69, "HSE06-D3(BJ)": 5.03, "rev-vdW-DF2": 4.0, "RPBE": 3.31}, {"member": "Si", "note": "Its own record lists a doubt. The program warned of one of its states in RPBE.", "r²SCAN+rVV10": 5.37, "HSE06-D3(BJ)": 5.95, "rev-vdW-DF2": 4.93, "RPBE": 4.25}], "agreement": {"margin": 0.03, "all methods but RPBE": {"on_each_member's_sign": {"agree": 2, "disagree": 0}, "on_each_pair's_order": {"agree": 1, "disagree": 0}}, "all methods": {"on_each_member's_sign": {"agree": 2, "disagree": 0}, "on_each_pair's_order": {"agree": 1, "disagree": 0}}, "HSE06-D3(BJ) against r²SCAN+rVV10": {"on_each_member's_sign": {"agree": 2, "disagree": 0}, "on_each_pair's_order": {"agree": 1, "disagree": 0}, "mean_difference": 0.46, "mean_absolute_difference_as_percent_of_the_mean_size": 9.1, "mean_absolute_difference_in_changes_between_members_as_percent_of_their_mean_size": 35.3}, "rev-vdW-DF2 against r²SCAN+rVV10": {"on_each_member's_sign": {"agree": 2, "disagree": 0}, "on_each_pair's_order": {"agree": 1, "disagree": 0}, "mean_difference": -0.565, "mean_absolute_difference_as_percent_of_the_mean_size": 11.2, "mean_absolute_difference_in_changes_between_members_as_percent_of_their_mean_size": 36.8}, "RPBE against r²SCAN+rVV10": {"on_each_member's_sign": {"agree": 2, "disagree": 0}, "on_each_pair's_order": {"agree": 1, "disagree": 0}, "mean_difference": -1.25, "mean_absolute_difference_as_percent_of_the_mean_size": 24.9, "mean_absolute_difference_in_changes_between_members_as_percent_of_their_mean_size": 38.2}}}]}